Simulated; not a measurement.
{"formula": "Rb4BeO3", "space_group": "P-1", "property": "refractive index and optical absorption", "method": {"name": "r²SCAN by independent particles, moved to HSE06's gap, without excitons, local fields, phonons or spin–orbit coupling", "program": "dft", "known_error": "In our tests on 54 crystals with direct gaps over 1.2 eV, it missed the refractive index measured below the gap by 3% on average, while Abbe numbers were about a quarter too high, and absorption near the edge was often only half the measured."}, "notes": ["The onsets share the error of HSE06's gap. In our tests on 150 semiconductors to which it gave 1 to 4 eV, HSE06 missed the measured gap by 0.3 eV on average, and was up to about 1 eV too narrow in ionic ones.", "The remaining notes are on the crystal's structure and ground state.", "The gap in r²SCAN is typically 20 to 30% too narrow, by our tests."], "values": {"refractive_index_at_long_wavelengths": 1.71, "electronic_permittivity": 2.92, "refractive_index_at_589_nm": 1.75, "refractive_index_at_589_nm_by_polarisation": {"at 53° from b": 1.73, "at 12° from c": 1.74, "at 28° from a": 1.77}, "birefringence_at_long_wavelengths": 0.032, "birefringence_at_589_nm": 0.042, "abbe_number": 25, "onset_of_direct_absorption_at_1_per_μm_eV": 3.59, "onset_above_band_gap_eV": 0.45, "onset_of_direct_absorption_at_10_per_μm_eV": 5.09, "direct_absorption_at_589_nm_per_μm": 0, "efficiency_of_an_ideal_solar_cell_0.5_μm_thick_by_direct_absorption_percent": 0.9}, "structure": {"cell": {"a": 6.551, "b": 6.576, "c": 8.703, "alpha": 71.66, "beta": 78.11, "gamma": 66.19}, "sites": [["Rb", "2i", 0.1395, 0.2931, 0.1394], ["Rb", "2i", 0.2551, 0.9679, 0.605], ["Rb", "2i", 0.2767, 0.5556, 0.4032], ["Rb", "2i", 0.3027, 0.8029, 0.0029], ["Be", "2i", 0.3095, 0.3052, 0.7669], ["O", "2i", 0.0761, 0.2756, 0.7985], ["O", "2i", 0.328, 0.5217, 0.7971], ["O", "2i", 0.4742, 0.8789, 0.2987]], "relaxed_in": "r²SCAN", "starting_structure": "a guess, made by putting other elements into another crystal's structure, and relaxing or resizing it with learned potentials"}, "ground_state": {"method": "r²SCAN", "program": "dft", "energy_above_hull_meV_per_atom": 0, "magnetic_order": "none"}, "notes_on_the_results": {"notes": ["Every transition is moved up by 0.85 eV, which makes the least direct gap 3.14 eV, as in HSE06. That is also its band gap.", "The transition across r²SCAN's least direct gap, at Γ, is forbidden or nearly so: its Kane energy 2|p|²/m is under 0.01 eV. The first transition at that point whose mean Kane energy is 1 eV or more lies 1.77 eV higher.", "Direct absorption that is under 1 per μm, but can still matter in a thick piece, begins at the least direct gap of 3.14 eV.", "Some polarisation reaches 1 per μm at 3.54 eV, and at 4.12 eV all of them do, a spread of 0.57 eV. The first polarisation lies at 23° from b and the last at 34° from c, 90° apart.", "Up to 10 eV, the mean ε₂, smoothed by 0.1 eV, has a peak of 2.6 at 8.5 eV.", "Sunlight (AM1.5G) offers 1.2 mA/cm² above the band gap of 3.14 eV, of which a film 500 nm thick on a mirror, with no reflection at its front, absorbs 0.4. With only the radiative loss of a perfect absorber with that gap, a film's efficiency would be 0.9%."]}, "run_times": {"this_property": ["HSE06 single point (16 atoms, 32 k-points): 19 s on 16 vCPUs (AMD EPYC).", "r²SCAN single point with independent-particle optics (16 atoms, 60 k-points, 119 bands, k·p interpolation between the k-points): 24 s on 16 vCPUs (AMD EPYC).", "r²SCAN single point with independent-particle optics (16 atoms, 60 k-points, 1 k-point for the optics, 26 empty bands): 10 s on 16 vCPUs (AMD EPYC).", "Together these used 14 vCPU-minutes."]}}